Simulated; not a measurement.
{"formula": "Cr2N", "space_group": "Pbcn", "property": "magnetic ground state among collinear orders", "method": {"name": "r²SCAN", "program": "dft", "known_error": "On metals of V to Ni other than oxides and halides in our tests, it told rightly whether a magnet has a net moment or is an antiferromagnet in 82 of 96, made strong magnets' net moments 14% too large on average, and gave moments to 13 of 22 that have no magnetic order. Its competing phases and elements may have used one too. Put on one zero, their energies agreed within 0.13 meV per atom in nine of ten, but about one magnetic run in fifty ended in another state."}, "notes": ["The moments are spins alone, and a site's is that within a sphere whose radius is about 0.4 of its atom's shortest bond.", "r²SCAN can give a metal moments that are too large, or that the real one lacks, and can choose the wrong order.", "r²SCAN puts the magnetic metals Cr, Fe and Co too low in energy beside many of their compounds, so this crystal's energy above the hull may be too high."], "caution": "Some of these results are doubtful; see the notes after them.", "values": {"magnetic_order": "antiferromagnetic", "kind_of_order_is_decided_in_this_method": true, "net_moment_μB_per_formula_unit": 0.0, "site_moments_μB": {"Cr": [2.09, -2.09], "N": [0.11, -0.11]}, "list_of_orders": [{"order": "the ground state's order (spins opposed in all of the Cr–Cr pairs at 2.68 Å, 2/3 at 2.77 Å, none at 2.81 Å and none of the bridged Cr–Cr pairs at 3.99 Å)", "energy_meV_per_magnetic_atom": -342}, {"order": "spins opposed in all of the Cr–Cr pairs at 2.68 Å, 1/3 at 2.77 Å, all at 2.81 Å and 1/3 of the bridged Cr–Cr pairs at 3.99 Å", "energy_meV_per_magnetic_atom": -264}, {"order": "spins opposed in all of the Cr–Cr pairs at 2.68 Å, none at 2.77 Å, all at 2.81 Å and 2/3 of the bridged Cr–Cr pairs at 3.99 Å", "energy_meV_per_magnetic_atom": -199}, {"order": "spins opposed in none of the Cr–Cr pairs at 2.68 Å, 1/3 at 2.77 Å, none at 2.81 Å and all of the bridged Cr–Cr pairs at 3.99 Å (1.6 μB on Cr)", "energy_meV_per_magnetic_atom": -148}, {"order": "parallel spins (1.3 μB on Cr)", "energy_meV_per_magnetic_atom": 0}]}, "structure": {"cell": {"a": 4.529, "b": 5.608, "c": 4.928}, "sites": [["Cr", "8d", 0.2396, 0.1234, 0.0763], ["N", "4c", 0, 0.3738, 0.25]], "relaxed_in": "r²SCAN", "starting_structure": "a calculated one from the Alexandria database"}, "ground_state": {"method": "r²SCAN", "program": "dft", "energy_above_hull_meV_per_atom": 127}, "notes_on_the_results": {"notes": ["By their coarse meshes of k-points, the list's energies can be several meV off.", "Spins are opposed in all of the Cr–Cr pairs at 2.68 Å and in 2/3 at 2.77 Å. The spins form alternating (010) layers, 1.4 Å apart. The pairs that N bridges at over 140° are Cr–N–Cr at 3.99 Å (178 to 179°), all parallel.", "This is the lowest state found from 45 collinear starts. The list's distances and energies, per Cr, are from rougher runs with fewer k-points, on one structure close to the final one. With the two compared states relaxed and with the full k-points, this state lies 267 meV per Cr below parallel spins. The list leaves out further states, from −120 up.", "The ground state's bands, in r²SCAN, touch or overlap only slightly, and that functional can close a real gap."]}}